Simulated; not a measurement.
{"formula": "Ni19Ge12", "space_group": "C2", "property": "lattice thermal conductivity", "of": {"temperature_K": 300}, "method": {"name": "the phonons' Boltzmann equation with three-phonon, four-phonon and isotope scattering but none by electrons, and wave-like tunnelling between branches, on forces from r²SCAN", "program": "The DFT code, phono3py 4.13 and FourPhonon 1.3, with our own scripts for the force constants", "known_error": "In our test on six metals, against the lattice's part in published calculations that have the electrons' scattering, three came within 15% and three were about 2 to 4 times too high, and four carbides and nitrides that we checked for their high values were 4 to 9 times too high."}, "notes": ["The conductivity is a mean over directions, for the perfect lattice as it is at 0 K, whether or not that survives to this temperature.", "The force constants were fitted to the forces in 142 randomly displaced supercells, without the long-range forces of Born charges, which need a gap.", "In r²SCAN the crystal has no gap, or one of under 0.1 eV. Heat that electrons carry, which is most of a good metal's, is left out, and so is their scattering of phonons. In our test, InAs, InSb and black phosphorus, whose calculated gaps are under 0.1 eV, came within 13% of their measured conductivities. Cu, TiC and θ-TaN came within 15% of the lattice's part in published calculations that have that scattering, but W was 4 times as high. Al was about 2 to 3.5 times as high as published even without it. TiN, HfN, TaC and NbC, which were checked for their high values, were 4 to 9 times as high as published lattice parts.", "The strongest bonds set the cubic forces' share, which says little of a loosely held atom.", "The carriers' medians are weighted by the heat that each mode carries, and that of the free path needn't be the product of the other two. These medians follow whichever modes still carry the heat, so more scattering can raise them.", "Branches are counted from the lowest at each wavevector.", "The phonons' mesh has 210 wavevectors, and a listed mode's share of the heat is that of all its equivalent wavevectors together. The modes nearest Γ also stand for the longer waves that the mesh misses, so their shares, and those of the lowest frequencies, depend on the mesh.", "Tunnelling between branches is in the conductivity, and is left out of the shares of the heat and of the medians.", "An element's sites are numbered in the order in which the structure lists them.", "The heat capacity and the diffusivity too are the vibrations' alone.", "The supercells' electrons are smeared by 0.2 eV, which weakens any anomaly that comes from the Fermi surface.", "Wavevectors q are in the reciprocal axes of the conventional cell."], "caution": "Some of these results are doubtful; see the notes after them.", "structure": {"cell": {"a": 11.53, "b": 6.644, "c": 9.98, "beta": 90.02}, "sites": [["Ni", "2a", 0, 0, 0], ["Ni", "4c", -0.0007, 0.3291, 0.2417], ["Ni", "4c", 0.0046, 0.67, 0.626], ["Ni", "4c", 0.0126, 0.6636, 0.8773], ["Ni", "4c", 0.1591, 0.1526, 0.6257], ["Ni", "4c", 0.1602, 0.161, 0.374], ["Ni", "4c", 0.1658, 0.8267, 0.2478], ["Ni", "4c", 0.1702, 0.4976, 0.4995], ["Ni", "4c", 0.172, 0.1479, 0.8768], ["Ni", "4c", 0.1778, 0.1732, 0.1238], ["Ge", "2a", 0, 0.35, 0], ["Ge", "2b", 0, 0.3075, 0.5], ["Ge", "4c", 0.0154, 0.9795, 0.7524], ["Ge", "4c", 0.1492, 0.8449, 0.4979], ["Ge", "4c", 0.1683, 0.5241, 0.7478], ["Ge", "4c", 0.1754, 0.8233, 0.0041], ["Ge", "4c", 0.1817, 0.4791, 0.2518]], "relaxed_in": "r²SCAN", "starting_structure": "a calculated one from the Materials Project"}, "values": {"conductivity_W_per_m_K": 1.4, "conductivity_by_axis_W_per_m_K": {"a": 1.4, "b": 1.4, "c": 1.2}, "principal_conductivities_W_per_m_K": [1.2, 1.4, 1.5], "isotopically_pure_conductivity_W_per_m_K": 1.4, "conductivity_in_100_nm_grains_W_per_m_K": 1.3, "conductivity_by_axis_within_one_100_nm_grain_W_per_m_K": {"a": 1.4, "b": 1.3, "c": 1.1}, "frequency_below_which_heat_is_carried_in_100_nm_grains_cm-1": {"50%": 54, "90%": 175}, "percent_of_heat_by_the_lowest_three_branches_in_100_nm_grains": 58, "lattice_thermal_diffusivity_mm2_per_s": 0.44, "isochoric_heat_capacity_MJ_per_m3_K": 3.13, "heat_carriers": {"median_free_path_nm": 6.2, "median_speed_km_per_s": 2.3, "median_lifetime_ps": 2.6, "percent_of_heat_capacity_that_carries_half_the_heat": 0.6}, "frequency_below_which_heat_is_carried_cm-1": {"50%": 49, "90%": 163}, "percent_of_heat_by_frequency_cm-1": {"0 to 25": 10, "25 to 50": 41, "50 to 75": 23, "75 to 100": 10, "100 to 125": 3, "125 to 150": 2, "150 to 175": 2, "175 to 200": 2, "200 to 225": 2, "over 225": 5}, "percent_of_heat_by_branch": {"1": 23, "2": 29, "3": 11, "4": 3, "5": 2, "6": 2, "7 to 93": 31}, "modes_that_carry_the_most_heat": [{"branch": 3, "at": "q = (0, 0, 1/5)", "equivalent_wavevectors": 2, "frequency_cm-1": 36, "speed_km_per_s": 5.0, "lifetime_ps": 8.1, "percent_of_heat": 4.3}, {"branch": 2, "at": "q = (0, 0, 1/5)", "equivalent_wavevectors": 2, "frequency_cm-1": 18, "speed_km_per_s": 2.6, "lifetime_ps": 22, "percent_of_heat": 3.2}, {"branch": 2, "at": "q = (0, 1/7, 1/5)", "equivalent_wavevectors": 4, "frequency_cm-1": 29, "speed_km_per_s": 2.9, "lifetime_ps": 8.5, "percent_of_heat": 3.0}, {"branch": 3, "at": "q = (0, 1/7, 0)", "equivalent_wavevectors": 2, "frequency_cm-1": 40, "speed_km_per_s": 5.1, "lifetime_ps": 4.1, "percent_of_heat": 2.5}, {"branch": 1, "at": "q = (1/3, 1/7, 0)", "equivalent_wavevectors": 4, "frequency_cm-1": 31, "speed_km_per_s": 2.5, "lifetime_ps": 7.7, "percent_of_heat": 2.4}, {"branch": 2, "at": "q = (1/3, 0, 0)", "equivalent_wavevectors": 2, "frequency_cm-1": 25, "speed_km_per_s": 2.5, "lifetime_ps": 11, "percent_of_heat": 2.4}, {"branch": 1, "at": "q = (0, 0, 1/5)", "equivalent_wavevectors": 2, "frequency_cm-1": 17, "speed_km_per_s": 2.5, "lifetime_ps": 16, "percent_of_heat": 2.1}, {"branch": 2, "at": "q = (1/3, 1/7, 0)", "equivalent_wavevectors": 4, "frequency_cm-1": 34, "speed_km_per_s": 2.8, "lifetime_ps": 5.4, "percent_of_heat": 2.1}], "heat_capacity_weighted_anharmonic_linewidth_percent_of_frequency": 4.4, "cubic_forces_at_classical_thermal_displacements_percent_of_harmonic": 20, "four_phonon_percent_of_heat_carrying_phonons_scattering": 13, "tunnelling_percent_of_conductivity": 48}, "ground_state": {"method": "r²SCAN", "program": "dft", "energy_above_hull_meV_per_atom": 1, "magnetic_order": "none"}, "notes_on_the_results": {"notes": ["The direction of the lowest principal value lies 25° from c.", "The conductivity would be 8% higher without four-phonon scattering, and unchanged in the relaxation-time approximation.", "Our own correction for the longest sound waves, which phono3py's mesh samples poorly, gives 8% of the conductivity.", "The grains' walls are taken to scatter every phonon. The conductivity in grains includes 0.66 W/(m K) of tunnelling, which was calculated again with the walls' scattering added to the modes' widths. The values by axis within one grain include tunnelling.", "Tunnelling isn't calculated again for the mean values without four-phonon scattering and with one isotope of each element, but is held at 0.66 W/(m K).", "By the fitted force constants, the lowest optical mode at Γ is 35 cm⁻¹, with 59% of its kinetic energy on Ni (12% on Ni3) and 41% on Ge (17% on Ge3 and 11% on Ge4); and the lowest mode of the waves that double the cell, at q = (0, 0, 1/2), is 35 cm⁻¹, moving the atoms mostly along b, with 60% of its kinetic energy on Ni (12% on Ni2 and 12% on Ni3) and 40% on Ge (12% on Ge3 and 10% on Ge5). Under 40 cm⁻¹ the fit can be off by tens of cm⁻¹, and can hide a weak instability. A mode can be low because its atoms are heavy, so these shares needn't show which atom is held most loosely.", "At 300 K its phonons are strongly damped. Heat then also shifts their frequencies, which is left out, and can change the value by a third or more.", "A separate calculation of its harmonic spectrum, by frozen waves, found no imaginary mode at its own wavevectors."]}, "run_times": {"this_property": ["Drawing of randomly displaced supercells: 8 s on 4 vCPUs (Intel Xeon).", "r²SCAN single point, 146 runs: from 63 s (93 atoms, 16 k-points) to 8.5 min (155 atoms, 48 k-points) on 16 vCPUs, summing to 6.4 h.", "phono3py and FourPhonon, phonon Boltzmann transport with three-phonon scattering and randomly sampled four-phonon processes, after a fit of force constants to given forces (31 atoms, 210 three-phonon q-points): 13 min on 32 vCPUs (AMD EPYC).", "Together these used 109 vCPU-hours."]}}